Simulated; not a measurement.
{"what": "The least recoil energy that knocks SiF₂ off a surface, as in sputtering and in the ion step of plasma atomic layer etching", "surface": "α-quartz SiO₂(0001) with 9.7 F per nm²", "kick": "It's given to the group SiF₂, led by its Si, along the outward normal. All its atoms get the same velocity, whereas a real collision usually hits one. Of a recoil of the Si alone, only 43% would be the motion of the group as a whole, so its threshold could be quite different.", "series": "Other records change the material, its ending, the modifier, its coverage, the kicked atoms or the angle.", "method": "Born–Oppenheimer molecular dynamics in plane-wave PAW DFT, with r²SCAN in VASP, a cutoff of 400 eV and no dipole correction. It has Γ alone, Gaussian smearing of 0.08 eV, whose free energy it follows, and the PAW files F, H, O and Si.", "search": "The kicked atoms are given one common velocity, and the rest start still, at 0 K. Velocity Verlet moves them on VASP's forces, with no thermostat and a time step that keeps each move under about 0.1 Å. As bonds stretch, the electrons are solved again from spin-polarised starts, and a lower state is taken. A trial near the threshold then goes back to about where that state became the lower. The energy that it still gains is added to the outward motion of the kicked atoms and their ligands. A trial ends once the leading atom has turned back, or has come clear, with whatever it carries, by 2.5 Å more than the covalent radii's sum and at least 4 Å, or by 0.8 Å less once it's over the whole slab and pulled by under 0.2 eV/Å. One that does neither in 1.6 ps or 700 steps, or that nears the slab's next image, counts as not leaving. One that is clear counts as leaving if it has energy to spare. That is its kinetic energy along the normal, less the binding that remains and the numerical drift of the total energy, of which a hot molecule, or one with atoms that weren't kicked, is charged only its rise's share. The binding comes from the slab and the fragment calculated apart, each neutral and as it stands. Kicks are tried until one that takes it off and one that doesn't lie within 6%. That assumes that a stronger kick never does less, which can fail where the atom runs into others or can take them with it. Where that seemed likely, a weaker kick was tried too.", "limits": "This is one site and one direction, and counts only the first flight. What leaves is taken to be neutral, and the electrons stay in their lowest state that was found. Their total spin is free to change, which a real flight may be too quick for, and would then cost more. There are no vibrations, which would spread the threshold, and no spin–orbit coupling, which would lower it for a heavy open-shell atom. It isn't the ion energy at which sputtering begins, since an ion passes on only part of its energy, and that has to be turned outwards.", "check_against_measurements": "Three thresholds in r²SCAN were checked against electron-beam damage. A threshold's largest part is the energy to free an atom, which was checked by 24 elements' cohesive energies, without zero-point or spin–orbit terms. In r²SCAN those are a mean of 0.36 eV (6%) off, and the differences between elements 0.51 eV (25%), of which 94% have the right sign. The three thresholds meet the marks that were set beforehand, and those differences miss theirs, of 20%. Neither check has a surface of this sort, so it's unchecked.", "slab": "F₁₄H₁₄O₇₀Si₃₅, over 144 Å². The slab was cut from the bulk crystal, with five planes of Si. Its lowest layers are held at the bulk's places, and their cut bonds are capped with OH. Its top was annealed with the learned potential PET-MAD-S 1.6, and r²SCAN+rVV10 then chose among several forms. Its highest filled level lies at its back. Its lattice is r²SCAN+rVV10's, from our DFT code. Its free atoms were relaxed in r²SCAN in VASP, to a largest force of 0.03 eV/Å.", "threshold_in_r²SCAN": {"eV": 17.4, "between_eV": [16.9, 17.83], "found": "as the middle of those two kicks, to within 2.7%", "the_Si_leaves_just_above_it_as": "SiF₂O"}, "the_kicked_atoms": {"about": "In r²SCAN, before the kick. Bonds are judged by distance, up to 1.25 times the covalent radii's sum, but none is counted between a compound's cations, and only one for an H on a non-metal. Bader's charges scatter by about 0.1 e between like atoms.", "kicked_mass_Da": 66.1, "depth_of_the_Si_under_the_highest_atom_Å": 1.29, "bonds_to_the_rest_Å": {"Si–O": [1.6, 1.61]}, "bonds_within_the_group_Å": {"Si–F": [1.57, 1.58]}, "Bader_charges_e": {"the_kicked_Si": 3.26, "the_whole_group": 1.61, "mean_of_the_atoms_that_hold_it": {"O": -1.61}}, "the_slab's_gap_on_these_k_points_eV": 6.63}, "frozen_removal_energy": {"about": "The energy to take the kicked atoms far away with every atom frozen, theirs and the slab's, as single points on the r²SCAN structure. The slab and the free atoms are each neutral, and each the lowest that a few starting spins led to. The other methods start from r²SCAN's electronic states, and only rVV10 has long-range dispersion. Nothing relaxes, so it's more than a desorption energy.", "eV": {"r²SCAN": 10.53, "r²SCAN+rVV10": 10.78, "PBEsol": 10.45, "RPBE": 9.26, "HSE06": 10.26}, "the_methods": "agree that it costs energy", "spread_eV": 1.51, "spread_%_of_r²SCAN's": 14.4, "moments_in_r²SCAN_μB": {"free SiF₂": 0, "the slab that is left": 2.0}}, "trials_in_r²SCAN": [{"kick_eV": 15.05, "outcome": "the Si turned back", "after_fs": 74, "steps_calculated": 38, "highest_rise_of_the_group's_centre_Å": 1.93, "drift_of_the_total_energy_%_of_the_kick": 1.3}, {"kick_eV": 16.9, "outcome": "the Si turned back", "after_fs": 123, "steps_calculated": 57, "highest_rise_of_the_group's_centre_Å": 2.27, "drift_of_the_total_energy_%_of_the_kick": 1.8}, {"kick_eV": 17.83, "outcome": "SiF₂O leaves", "after_fs": 368, "steps_calculated": 145, "highest_rise_of_the_group's_centre_Å": 4.58, "binding_that_remains_eV": 0.04, "spare_eV": 0.08, "drift_of_the_total_energy_%_of_the_kick": 3.3}, {"kick_eV": 18.81, "outcome": "SiF₂O leaves", "after_fs": 160, "steps_calculated": 79, "highest_rise_of_the_group's_centre_Å": 3.88, "kinetic_energy_along_the_normal_eV": 1.0, "binding_that_remains_eV": 0.08, "spare_eV": 0.74, "drift_of_the_total_energy_%_of_the_kick": 1.8}], "the_slowest_flight_that_left": {"about": "In r²SCAN, after the kick of 17.83 eV. The rise, the kinetic energy and the pull are along the normal, for the centre of mass of the kicked atoms with any ligands that hung on them, less any that have broken away. Their moment is that within the PAW spheres, which hold only part of it.", "columns": ["fs", "rise_Å", "kinetic_energy_eV", "the_cell's_potential_energy_eV", "pull_back_eV_per_Å", "moment_μB"], "rows": [[7.5, 0.53, 15.13, 2.38, 8.28, 0.0], [16.46, 1.07, 10.2, 5.76, 9.39, 0.0], [26.15, 1.53, 5.85, 8.61, 9.3, 0.0], [42.21, 2.03, 1.57, 11.28, 6.28, 0.0], [79.44, 2.52, 0.3, 14.18, -1.04, 0.0], [157.06, 3.01, 0.12, 12.04, -1.02, 0.0], [235.35, 3.5, 0.16, 13.13, -0.59, 0.0], [295.35, 4.0, 0.15, 12.45, 0.63, 0.0], [361.56, 4.52, 0.39, 12.36, 0.21, 0.0]], "hardest_pull_eV_per_Å": 9.44, "at_a_rise_of_Å": 1.14, "as_SiF₂O_comes_clear": {"angle_from_the_normal_deg": 45, "kinetic_energy_of_its_sideways_motion_eV": 0.33, "kinetic_energy_of_its_rotation_and_vibration_eV": 0.96, "kinetic_energy_of_the_slab_eV": 5.27, "largest_move_of_an_atom_of_the_slab_Å": 1.76}}, "tests_of_the_method": {"The frozen removal energy in r²SCAN on a shifted 2×2 mesh": {"eV": 10.53, "difference_eV": 0.0, "difference_%": 0.0}}, "structure": {"about": "In Å, with atoms counted from 0.", "cell": [[12.878, 0.0, 0.0], [-6.439, 11.153, 0.0], [0.0, 0.0, 23.5]], "symbols": ["Si", "Si", "Si", "Si", "Si", "Si", "Si", "O", "O", "O", "O", "O", "O", "O", "O", "O", "O", "O", "O", "O", "O", "Si", "Si", "Si", "Si", "Si", "Si", "Si", "O", "O", "O", "O", "O", "O", "O", "O", "O", "O", "O", "O", "O", "O", "Si", "Si", "Si", "Si", "Si", "Si", "Si", "O", "O", "O", "O", "O", "O", "O", "O", "O", "O", "O", "O", "O", "O", "Si", "Si", "Si", "Si", "Si", "Si", "Si", "O", "O", "O", "O", "O", "O", "O", "O", "O", "O", "O", "O", "O", "O", "Si", "Si", "Si", "Si", "Si", "Si", "Si", "O", "O", "O", "O", "O", "O", "O", "O", "O", "O", "O", "O", "O", "O", "H", "H", "H", "H", "H", "H", "H", "H", "H", "H", "H", "H", "H", "H", "F", "F", "F", "F", "F", "F", "F", "F", "F", "F", "F", "F", "F", "F"], "positions": [[-0.493, 2.562, 3.098], [-1.413, 7.342, 3.098], [4.106, 0.968, 3.098], [3.186, 5.748, 3.098], [2.267, 10.528, 3.098], [7.786, 4.155, 3.098], [6.866, 8.935, 3.098], [0.478, 3.7, 3.697], [-0.442, 8.48, 3.697], [5.077, 2.107, 3.697], [4.157, 6.887, 3.697], [9.677, 0.514, 3.697], [8.757, 5.293, 3.697], [-5.042, 10.073, 3.697], [-2.709, 11.097, 4.291], [2.81, 4.724, 4.291], [1.891, 9.504, 4.291], [7.41, 3.131, 4.291], [6.49, 7.911, 4.291], [-0.869, 1.538, 4.291], [-1.789, 6.317, 4.291], [-3.974, 10.299, 4.89], [1.545, 3.926, 4.89], [0.625, 8.706, 4.89], [6.144, 2.333, 4.89], [5.224, 7.113, 4.89], [10.744, 0.739, 4.89], [-3.054, 5.519, 4.89], [2.036, 2.522, 5.51], [1.113, 7.302, 5.511], [6.633, 0.928, 5.51], [5.71, 5.707, 5.51], [4.793, 10.488, 5.51], [10.312, 4.114, 5.509], [-3.488, 8.894, 5.51], [-4.667, 11.143, 6.086], [0.852, 4.77, 6.086], [-0.069, 9.55, 6.085], [5.45, 3.176, 6.086], [4.531, 7.957, 6.086], [10.05, 1.582, 6.086], [9.128, 6.362, 6.085], [1.723, 1.478, 6.703], [0.802, 6.257, 6.705], [-0.118, 11.037, 6.704], [5.4, 4.664, 6.704], [4.481, 9.444, 6.704], [10.0, 3.07, 6.703], [-3.799, 7.85, 6.704], [0.267, 1.738, 7.341], [-0.653, 6.517, 7.346], [4.866, 0.145, 7.345], [3.945, 4.922, 7.348], [3.027, 9.705, 7.347], [8.545, 3.33, 7.345], [7.624, 8.11, 7.346], [2.818, 1.662, 7.879], [1.898, 6.442, 7.879], [7.417, 0.07, 7.879], [6.498, 4.849, 7.878], [5.578, 9.631, 7.878], [-1.781, 3.255, 7.877], [-2.703, 8.033, 7.878], [-0.484, 2.552, 8.519], [-1.406, 7.331, 8.523], [4.115, 0.959, 8.523], [3.195, 5.739, 8.524], [2.274, 10.519, 8.524], [7.795, 4.146, 8.521], [6.875, 8.926, 8.522], [0.485, 3.678, 9.15], [-0.44, 8.46, 9.152], [5.081, 2.086, 9.155], [4.162, 6.867, 9.151], [9.678, 0.493, 9.158], [8.762, 5.273, 9.151], [-5.036, 10.053, 9.152], [-2.718, 11.103, 9.719], [2.798, 4.736, 9.723], [1.877, 9.511, 9.719], [7.398, 3.14, 9.719], [6.478, 7.922, 9.72], [-0.878, 1.544, 9.714], [-1.8, 6.325, 9.72], [-3.912, 10.212, 10.293], [1.605, 3.838, 10.293], [0.681, 8.621, 10.294], [6.205, 2.248, 10.295], [5.282, 7.032, 10.295], [10.807, 0.653, 10.293], [-2.995, 5.434, 10.294], [0.299, 1.628, 2.0], [-0.621, 6.408, 2.0], [4.898, 0.035, 2.0], [3.978, 4.815, 2.0], [3.058, 9.595, 2.0], [8.578, 3.222, 2.0], [7.658, 8.001, 2.0], [-1.658, 3.46, 2.441], [-2.578, 8.24, 2.441], [2.942, 1.867, 2.441], [2.022, 6.647, 2.441], [7.541, 0.274, 2.441], [6.621, 5.054, 2.441], [5.701, 9.833, 2.441], [0.004, 0.703, 2.009], [-0.916, 5.483, 2.009], [-1.836, 10.263, 2.009], [3.683, 3.89, 2.009], [2.764, 8.669, 2.009], [8.283, 2.296, 2.009], [7.363, 7.076, 2.009], [10.314, 3.192, 2.192], [-3.484, 7.972, 2.192], [2.035, 1.599, 2.192], [1.115, 6.379, 2.192], [6.634, 0.006, 2.192], [5.714, 4.786, 2.192], [4.794, 9.565, 2.192], [-4.538, 10.847, 11.584], [0.972, 4.467, 11.584], [0.054, 9.257, 11.584], [5.58, 2.885, 11.585], [4.649, 7.672, 11.58], [10.189, 1.291, 11.586], [9.255, 6.073, 11.582], [2.189, 2.429, 10.705], [1.259, 7.211, 10.71], [6.785, 0.839, 10.71], [5.861, 5.624, 10.716], [4.947, 10.395, 10.705], [10.459, 4.023, 10.71], [-3.336, 8.8, 10.706]], "held_atoms": [0, 1, 2, 3, 4, 5, 6, 7, 8, 9, 10, 11, 12, 13, 14, 15, 16, 17, 18, 19, 20, 21, 22, 23, 24, 25, 26, 27, 91, 92, 93, 94, 95, 96, 97, 98, 99, 100, 101, 102, 103, 104, 105, 106, 107, 108, 109, 110, 111, 112, 113, 114, 115, 116, 117, 118], "kicked_atoms": [84, 119, 132], "direction_of_the_kick": [0, 0, 1], "moves_of_over_0.2_Å_by_the_end_of_the_trial_at_17.83_eV": {"O 30": [-0.45, 0.0, 0.23], "O 39": [0.2, 0.15, -0.02], "Si 43": [0.19, 0.05, 0.02], "Si 44": [-0.25, -0.18, 0.15], "Si 45": [0.21, 0.05, 0.06], "Si 46": [0.31, 0.13, 0.06], "Si 48": [0.18, 0.08, -0.07], "O 50": [0.32, 0.0, 0.19], "O 51": [-0.27, -0.48, 0.33], "O 52": [0.33, 0.09, 0.24], "O 53": [0.33, -0.1, 0.19], "O 54": [0.1, -0.53, 0.23], "O 55": [0.34, 0.41, 0.07], "O 56": [0.21, 0.03, -0.11], "O 57": [0.3, 0.17, -0.1], "O 58": [0.04, -0.12, -0.18], "O 59": [0.42, -0.17, -0.12], "O 60": [0.45, 0.45, -0.05], "O 61": [0.15, 0.11, -0.09], "O 62": [0.31, -0.22, -0.22], "Si 64": [-0.01, -0.35, 0.08], "Si 65": [-0.68, -0.6, 0.2], "Si 66": [0.23, 0.2, 0.05], "Si 67": [-0.07, -0.25, -0.1], "Si 68": [-0.22, -0.71, 0.07], "Si 69": [0.52, 0.61, 0.06], "O 70": [0.28, -0.36, 0.08], "O 71": [-0.51, -0.35, 0.53], "O 72": [-0.78, -1.33, 0.86], "O 73": [0.26, 0.15, 0.06], "O 74": [-0.24, -0.41, 0.25], "O 75": [-0.25, -1.1, 0.57], "O 76": [0.63, 0.59, -0.07], "O 77": [1.66, 2.28, 5.97], "O 78": [-0.02, 0.22, -0.01], "O 79": [-0.43, -0.4, -0.41], "O 80": [-1.12, -0.78, -0.8], "O 81": [0.28, 0.57, 0.06], "O 82": [-0.46, 0.05, -0.3], "O 83": [-0.26, -0.6, -0.32], "Si 84": [1.4, 3.1, 5.17], "Si 86": [-0.19, -0.29, 0.04], "Si 87": [-0.62, -0.61, -0.06], "Si 88": [0.42, 0.24, -0.12], "Si 89": [-0.3, 0.13, 0.03], "Si 90": [-0.07, -0.52, 0.07], "F 119": [1.66, 2.55, 2.29], "F 121": [0.3, -0.2, 0.13], "F 122": [-0.55, 0.04, -0.57], "F 123": [0.52, 0.1, -0.04], "F 124": [-0.51, 0.4, -0.28], "F 125": [0.13, -0.11, -0.12], "F 126": [0.3, 0.11, 0.11], "F 127": [-0.26, -0.38, -0.11], "F 128": [-0.19, -0.28, 0.17], "F 129": [0.61, 0.26, -0.44], "F 130": [0.03, 0.49, 0.37], "F 131": [0.21, -0.2, 0.4], "F 132": [-0.17, 4.08, 6.0]}}, "run_times": ["r²SCAN relaxation in VASP (133 atoms): 615 s on 32 vCPUs (AMD EPYC).", "single point in VASP (r²SCAN), 6 runs (129 to 133 atoms): 94 to 776 s each on 32 vCPUs (AMD EPYC, Intel Xeon).", "single points of a free atom or molecule in VASP, in several spin states (r²SCAN), 3 runs (3 to 4 atoms): 46 to 117 s each on 16 vCPUs (AMD EPYC, Intel Xeon).", "a leg of a r²SCAN trajectory in VASP, 8 runs (133 atoms): 495 to 4,831 s each on 32 vCPUs (AMD EPYC, Intel Xeon).", "single points in VASP (r²SCAN, r²SCAN+rVV10, PBEsol, RPBE), 2 runs (130 to 133 atoms): 180 to 707 s each on 32 vCPUs (AMD EPYC).", "single points of a free atom or molecule in VASP, in several spin states (r²SCAN, r²SCAN+rVV10, PBEsol, RPBE) (3 atoms): 64 s on 16 vCPUs (AMD EPYC).", "r²SCAN single point in VASP, with Bader's charges by critic2 (133 atoms): 224 s on 32 vCPUs (AMD EPYC).", "single points in VASP (r²SCAN, HSE06), 2 runs (130 to 133 atoms): 617 to 962 s each on 32 vCPUs (AMD EPYC).", "single points of a free atom or molecule in VASP, in several spin states (r²SCAN, HSE06) (3 atoms): 59 s on 16 vCPUs (AMD EPYC)."]}